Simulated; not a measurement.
{"formula": "Ni13Ga2", "space_group": "P-1", "property": "orbital make-up of the electronic states", "method": {"name": "r²SCAN, with Löwdin's projections of the states", "program": "our DFT code", "known_error": "In our tests on 61 crystals, our DFT code and VASP agreed within 0.05 eV on a centre and 1 point on a share nine times in ten, but another choice of orbitals often changes a share by 10 to 60% of itself, and typically moves a centre by 0.1 eV, or by 0.3 for an early metal's d and 0.7 for a metal's p."}, "notes": ["Our DFT code projects the states on free atoms' orbitals, made orthogonal by Löwdin's method, and our own script averages over energy, so counts and shares are approximate.", "A shell's centre is the mean energy of the middle 80% of its filled states, over all its element's atoms, and its marks are the means around their 10% and 90% points. Its count includes its share of the bonds, so a formally empty shell has one too.", "Energies are from the Fermi level, and states are counted down to −12 eV, or −17 for Ga 4s and Ga 4p. A shell may have gaps between its marks, so its centre is a mean and needn't be a level. Weight in a distant band can pull a mark far out, and the centre too.", "Densities of states are of both spins, and are converged to about 5%, except beside narrow peaks and in dips. Those at the Fermi level are averaged over about 0.1 eV, so beside a steep edge they take in its tail.", "The rest of the states lies in shells that aren't named, such as most elements' outer s, or in no orbital, as between the atoms. Most metals' empty p shells aren't projected on, so their neighbours' counts and shares take in part of that weight.", "The remaining notes are on the crystal's structure and ground state.", "r²SCAN can give a metal moments that are too large, or that the real one lacks, and can choose the wrong order."], "structure": {"cell": {"a": 5.516, "b": 5.573, "c": 6.094, "alpha": 68.33, "beta": 69.16, "gamma": 84.27}, "sites": [["Ni", "1a", 0, 0, 0], ["Ni", "2i", 0.0692, 0.7404, 0.3987], ["Ni", "2i", 0.1989, 0.2013, 0.1997], ["Ni", "2i", 0.2684, 0.9377, 0.6016], ["Ni", "2i", 0.3336, 0.6681, 1.0021], ["Ni", "2i", 0.3987, 0.3995, 0.3929], ["Ni", "2i", 0.47, 0.1292, 0.7987], ["Ga", "2i", 0.1423, 0.4651, 0.7861]], "relaxed_in": "r²SCAN", "starting_structure": "a calculated one from the Alexandria database"}, "values": {"filled_shells": {"Ni 3d": {"electrons_per_atom": 8.8, "centre_eV": -2.19, "lower_mark_eV": -4.1, "upper_mark_eV": -0.7}, "Ga 4s": {"electrons_per_atom": 1.2, "centre_eV": -7.92, "lower_mark_eV": -10.2, "upper_mark_eV": -3.2}, "Ga 4p": {"electrons_per_atom": 2.7, "centre_eV": -4.55, "lower_mark_eV": -7.6, "upper_mark_eV": -1.6}}, "states_at_the_fermi_level_per_eV_per_atom": 1.02, "mean_states_per_eV_per_atom_in_ranges_from_the_fermi_level": {"−1.5 to 0 eV": 1.8, "−0.3 to 0 eV": 1.01, "0 to 0.3 eV": 1.11, "0 to 1.5 eV": 0.57}, "shares_at_the_fermi_level_percent": {"Ni 3d": 90, "Ga 4p": 3, "Ga 4s": 1, "the rest": 6}, "states_at_the_fermi_level_per_eV_per_atom_of_its_element": {"Ni 3d": 1.06, "Ga 4s": 0.068, "Ga 4p": 0.2}}, "ground_state": {"method": "r²SCAN", "program": "our DFT code", "energy_above_hull_meV_per_atom": 41, "magnetic_order": "ferromagnetic"}, "notes_on_the_results": {"notes": ["Within 1.5 eV of the Fermi level the density of states, per eV and atom and averaged over about 0.1 eV, is highest (2.72) at −0.95 eV. Within 1.5 eV of the Fermi level it is lowest (0.31) at the upper end of that range."]}, "run_times": {"this_property": ["Our DFT code, r²SCAN single point with density of states (15 atoms, 7×7×7 k-mesh, 13×13×13 k-mesh for the density of states, spin-polarised): 9.5 min on 16 vCPUs (Intel Xeon)."]}}